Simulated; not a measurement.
{"formula": "C10H18MnN2O8", "space_group": "P2_1/c", "property": "relaxed structure and formation energy", "method": {"name": "r²SCAN+rVV10", "program": "dft", "known_error": "On molecular and organic crystals with hydrogen in our tests, none with a Hubbard U, it put 14 formation energies 0.1 eV per atom below their measured enthalpies, and made volumes 5% too small, on average. Its competing phases and elements may have used any of our builds. Put on one zero, their energies agreed within 0.13 meV per atom in nine of ten, but about one magnetic run in fifty ended in another state."}, "notes": ["The hull is built from a list of measured and predicted phases of these elements, in the same method. Most of those were relaxed by a learned potential and then loosely by DFT, which in a few left the potential's cell as it was.", "In our tests the cohesive energies of 22 transition metals missed by 0.4 eV per atom on average, and a compound carries its elements' errors in proportion.", "The formation energy leaves out zero-point energy, which matters with so much hydrogen.", "An organic compound can lie far above the hull and still keep, since its bonds change only over high barriers.", "The groups are judged by their atoms' distances, and leave out bonds to metals.", "A label such as H1 counts that element's sites, in the structure's order.", "The formation energy is relative to N₂ molecules, H₂ molecules, antiferromagnetic δ-Mn (lower in r²SCAN+rVV10 than its usual form), graphite and O₂ molecules.", "Our list of phases has no other structure of this formula, so none was compared.", "Its gap is called direct or indirect in the zone of the magnetic cell, which is twice as large as the crystal's primitive cell and folds its bands.", "Without a U, the gap in r²SCAN+rVV10 of a compound with moments on an open d shell can be several times too narrow.", "r²SCAN+rVV10 can choose the wrong magnetic order, or give one to a crystal that really has none."], "caution": "Some of these results are doubtful; see the notes after them.", "structure": {"cell": {"a": 8.387, "b": 11.926, "c": 8.032, "beta": 115.36}, "sites": [["N", "4e", 0.4284, 0.2171, 0.0145], ["H", "4e", 0.1281, 0.663, 0.7503], ["H", "4e", 0.1207, 0.7136, 0.5635], ["H", "4e", 0.165, 0.2434, 0.9316], ["H", "4e", 0.3302, 0.125, 0.4063], ["H", "4e", 0.3097, 0.6834, 0.3063], ["H", "4e", 0.3781, 0.626, 0.5292], ["H", "4e", 0.4529, 0.5647, 0.3737], ["H", "4e", 0.4724, 0.665, 0.1086], ["H", "4e", 0.5376, 0.124, 0.6072], ["Mn", "2a", 0, 0, 0], ["C", "4e", 0.0102, 0.0351, 0.3864], ["C", "4e", 0.038, 0.5772, 0.9696], ["C", "4e", 0.2693, 0.1798, -0.0142], ["C", "4e", 0.4191, 0.6431, 0.4197], ["C", "4e", 0.4568, 0.1669, 0.4781], ["O", "4e", 0.0236, 0.0792, 0.2517], ["O", "4e", 0.0844, 0.6704, 0.9331], ["O", "4e", 0.1493, 0.6454, 0.6408], ["O", "4e", 0.2389, 0.0815, 0.0158]], "relaxed_in": "r²SCAN+rVV10", "before_relaxation": {"source": "a measured one from the Crystallography Open Database", "space_group": "P2_1/c", "cell": {"a": 8.499, "b": 11.983, "c": 8.139, "beta": 113.35}, "sites": [["N", "4e", 0.4191, 0.2264, 0.0397], ["H", "4e", 0.1253, 0.6573, 0.7369], ["H", "4e", 0.1328, 0.7115, 0.5799], ["H", "4e", 0.1777, 0.2331, 0.9961], ["H", "4e", 0.332, 0.1187, 0.4664], ["H", "4e", 0.343, 0.689, 0.3258], ["H", "4e", 0.4051, 0.6512, 0.5281], ["H", "4e", 0.4595, 0.5823, 0.3915], ["H", "4e", 0.4857, 0.6385, 0.0391], ["H", "4e", 0.4941, 0.1252, 0.6467], ["Mn", "2a", 0, 0, 0], ["C", "4e", 0.0033, 0.0321, 0.3847], ["C", "4e", 0.0424, 0.575, 0.9733], ["C", "4e", 0.2696, 0.1834, 0.0193], ["C", "4e", 0.436, 0.6562, 0.4246], ["C", "4e", 0.4417, 0.154, 0.5262], ["O", "4e", 0.0077, 0.0755, 0.2453], ["O", "4e", 0.0955, 0.667, 0.9396], ["O", "4e", 0.1424, 0.6455, 0.636], ["O", "4e", 0.241, 0.0839, 0.0282]]}}, "values": {"formation_energy_eV_per_atom": -0.56, "energy_above_hull_meV_per_atom": 182, "cohesive_energy_eV_per_atom": 4.53, "band_gap_eV": 2.36, "gap_is_direct": true, "least_direct_gap_eV": 2.36, "density_g_per_cm3": 1.6, "volume_Å3_per_atom": 9.31, "magnetic_order": "antiferromagnetic", "kind_of_order_is_decided_in_this_method": true, "net_moment_μB_per_formula_unit": 0.0, "covalent_groups_of_non_metals_per_formula_unit": {"C3H7NO": 2, "H2O": 2, "C4O4": 1}, "dimensions_of_bonding": 1, "is_polar": false, "nearest_neighbours_Å": {"H–O": 0.99, "H–C": 1.09, "C–O": 1.24, "N–C": 1.33, "Mn–O": 2.15}, "neighbours": {"N": "3 C (1 at 1.33 and 2 at 1.45 Å)", "H1 and H2": "1 O at 0.99 Å, facing 1 O at 1.66 to 1.68 Å (O–H···O 171 to 177°)", "H3, H4, H5, H6, H7, H8 and H9": "1 C at 1.09 to 1.10 Å", "Mn": "6 O (2 at 2.15, 2 at 2.16 and 2 at 2.18 Å) [MnO₆ octahedron, angles 87 to 93°]", "C1 and C2": "1 O at 1.25 Å and 2 C at 1.47 Å", "C3": "1 H at 1.10 Å, 1 O at 1.24 Å and 1 N at 1.33 Å (O–C–N 124°)", "C4 and C5": "3 H at 1.09 Å and 1 N at 1.45 Å", "O1 and O4": "1 C at 1.24 to 1.25 Å and 1 Mn at 2.16 to 2.18 Å (C–O–Mn 128 to 132°)", "O2": "1 C at 1.25 Å", "O3": "2 H at 0.99 Å (107° apart) and 1 Mn at 2.15 Å"}, "lowest_mixture_of_other_formulas": [{"formula": "H2O", "space_group": "R-3", "share_of_atoms": 0.269, "formation_energy_eV_per_atom": -1.067, "structure_is_from": "the Materials Project"}, {"formula": "NH3·H2O", "space_group": "Pbca", "share_of_atoms": 0.269, "formation_energy_eV_per_atom": -0.675}, {"formula": "C", "share_of_atoms": 0.25}, {"formula": "(NH4)2CO3·H2O", "space_group": "Pnma", "share_of_atoms": 0.109, "formation_energy_eV_per_atom": -0.855, "structure_is_from": "OQMD"}, {"formula": "MnO(OH)", "space_group": "P2_1/c", "share_of_atoms": 0.103, "formation_energy_eV_per_atom": -1.754, "structure_is_from": "the Materials Project"}], "energy_above_that_mixture_meV_per_atom": 182}, "measured": ["Measured at 203 K: a = 8.499 Å, b = 11.983 Å, c = 8.139 Å and β = 113.35° (Alleyne et al., Journal of the Chemical Society, Dalton Transactions, 1998; COD 7027106). The relaxed volume is 4.6% smaller. In the measured cell, the relaxed fractional coordinates put the farthest atom 0.70 Å from its measured place."], "notes_on_the_results": {"notes": ["DFT reaches this structure both by itself and after a learned potential has taken the relaxation's first steps. No distortion of lower symmetry was looked for, except any that an order of spins or orbitals brings, so the crystal may be unstable against one.", "The crystal's relaxation moved far from the starting structure.", "The strongest bonds, judged by their lengths, form chains, and the shortest contact between those is H–O at 1.68 Å. Between atoms other than H it is O–O at 2.67 Å.", "The spins lie 7.2 Å or more apart and hardly couple, so they would be paramagnetic at all but the lowest temperatures."]}, "run_times": {"relaxation_and_ground_state": ["The learned potential PET-OMat, first guess at the structure, which DFT may not use (78 atoms): 41 s on 4 vCPUs (AMD EPYC).", "r²SCAN+rVV10 single point, 10 runs (spin-polarised): from 10 s (78 atoms, 12 k-points, light settings) to 24 s (156 atoms, 6 k-points, light settings) on 16 vCPUs (AMD EPYC), summing to 2.6 min.", "r²SCAN+rVV10 relaxation, 8 runs (spin-polarised): from 20 s (78 atoms, 20 k-points, 2 steps) to 2.2 min (156 atoms, 40 k-points, 2 steps) on 16 vCPUs (AMD EPYC), summing to 9.8 min.", "r²SCAN+rVV10 single point with band energies, 2 runs (156 atoms, 40 k-points, spin-polarised): 3.4 min (bands at 29 k-points) and 4.3 min (bands at 39 k-points) on 16 vCPUs (AMD EPYC).", "Together these used 5.4 vCPU-hours."]}}